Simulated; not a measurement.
{"formula": "K2PdSe2", "space_group": "Immm", "property": "infrared spectrum", "method": {"name": "r²SCAN+rVV10, from the harmonic vibrations at Γ and the Born charges, with the response to a field in r²SCAN", "program": "dft", "known_error": "In our tests of r²SCAN on 200 measured infrared and Raman lines of 41 crystals, half of the frequencies were within 1.6% and nine in ten within 7%, soft ones worst, but no intensity was compared with a measurement."}, "notes": ["By symmetry, the optical modes are 2Ag + B1g + B2g + 2B3g, seen in Raman spectra alone; and 2B1u + 2B2u + 2B3u, seen in infrared spectra alone.", "Only a few kinds of bond are examined in naming a mode's motion, so it may also stretch others.", "The lines are at their harmonic, transverse frequencies. Stability away from Γ wasn't calculated. Intensities are areas, averaged over directions and for a mole of the formula as it's written. A relative one has the largest as 100, and is null where symmetry forbids the line. Brackets give the direction of the field that is absorbed. Only the main shares of the kinetic energy are given."], "caution": "The crystal's structure or ground state is in some doubt; see the notes after the results.", "values": {"infrared_active_lines": 6, "strongest_line_cm-1": 229, "its_intensity_km_per_mol": 196, "total_intensity_km_per_mol": 487, "highest_polar_longitudinal_frequency_cm-1": 248, "lines": [{"frequency_cm-1": 66, "symmetry": "B3g", "relative_intensity": null, "raman_active": true, "kinetic_energy": "Se 78%, K 22%"}, {"frequency_cm-1": 86, "symmetry": "B2g", "relative_intensity": null, "raman_active": true, "kinetic_energy": "K 100%"}, {"frequency_cm-1": 95, "symmetry": "B3u (∥ a)", "relative_intensity": 31, "raman_active": false, "kinetic_energy": "K 77%"}, {"frequency_cm-1": 103, "symmetry": "B2u (∥ b)", "relative_intensity": 44, "raman_active": false, "kinetic_energy": "K 76%"}, {"frequency_cm-1": 121, "symmetry": "B1u (∥ c)", "relative_intensity": 9, "raman_active": false, "kinetic_energy": "Pd 67%, K 19%"}, {"frequency_cm-1": 135, "symmetry": "B3g", "relative_intensity": null, "raman_active": true, "kinetic_energy": "K 78%, Se 22%"}, {"frequency_cm-1": 135, "symmetry": "Ag", "relative_intensity": null, "raman_active": true, "kinetic_energy": "K 87%"}, {"frequency_cm-1": 150, "symmetry": "B1u (∥ c)", "relative_intensity": 49, "raman_active": false, "kinetic_energy": "K 58%, Se 40%"}, {"frequency_cm-1": 166, "symmetry": "B1g", "relative_intensity": null, "raman_active": true, "kinetic_energy": "Se 100%", "motion": "stretches Pd–Se"}, {"frequency_cm-1": 202, "symmetry": "Ag", "relative_intensity": null, "raman_active": true, "kinetic_energy": "Se 87%"}, {"frequency_cm-1": 229, "symmetry": "B3u (∥ a)", "relative_intensity": 100, "raman_active": false, "kinetic_energy": "Pd 58%, Se 42%", "motion": "stretches Pd–Se"}, {"frequency_cm-1": 234, "symmetry": "B2u (∥ b)", "relative_intensity": 15, "raman_active": false, "kinetic_energy": "Pd 54%, Se 45%", "motion": "stretches Pd–Se"}]}, "structure": {"cell": {"a": 3.752, "b": 7.364, "c": 9.572}, "sites": [["K", "4i", 0, 0, 0.3033], ["Pd", "2b", 0, 0.5, 0.5], ["Se", "4g", 0, 0.2227, 0]], "relaxed_in": "r²SCAN+rVV10", "starting_structure": "a calculated one from the Materials Project"}, "ground_state": {"method": "r²SCAN+rVV10", "program": "dft", "energy_above_hull_meV_per_atom": 0, "magnetic_order": "none"}, "notes_on_the_results": {"notes": ["The Born charges, as means over directions and each element's atoms, are 1.19 for K, 0.68 for Pd and −1.54 for Se. A line's dipole needn't follow from the mean Born charges, since their principal values run from −0.75 to 2.65 for Pd and from −2.37 to −0.94 for Se.", "The remaining notes are on the crystal's structure and ground state.", "Learned potentials relaxed some other structures of this formula and put them higher, and DFT didn't calculate them, so one may still be lower.", "At its size, the gap in r²SCAN+rVV10 is typically 20 to 40% too narrow, by our tests, and can be under half the real one."]}, "run_times": {"this_property": ["r²SCAN+rVV10 finite-difference Γ-point phonons with their ground state (5 atoms, 135 k-points): 26 s on 16 vCPUs (AMD EPYC).", "r²SCAN DFPT permittivity and Born charges with their ground state (5 atoms, 135 k-points, further k-points of its own for the field's response): 55 s on 4 vCPUs (AMD EPYC).", "Together these used 11 vCPU-minutes."]}}